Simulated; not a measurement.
{"formula": "Sr6SbP3", "space_group": "P2_1/m", "property": "Seebeck coefficient against doping and temperature", "of": {"carriers": "holes"}, "method": {"name": "Boltzmann equation at a constant relaxation time, on r²SCAN's bands with spin–orbit coupling and without rVV10", "program": "The DFT code and BoltzTraP2 26.3.1", "known_error": "In our only tests with gaps over 1 eV in r²SCAN, on three oxides and TiCoSb, whose gaps reach 2.2 eV, it fell short of all 14 measured coefficients, typically by a third. Our checks add no k-points between the lines that a note describes, so a value can occasionally be off by several times what they show, above all where many bands cross near an edge, as in a supercell."}, "notes": ["Each mass is that of one parabolic band with as many holes and the same conductivity or Seebeck coefficient. Those are of the holes alone, and count the undoped crystal's own among them.", "While one sign of carrier conducts, the coefficient depends on how the relaxation time changes with energy, and not on its length. The second set of values has scattering in proportion to the density of states, which in doped crystals missed measurements by more, nearly always falling short, and sometimes had the wrong sign.", "The highest power factor is sought among the dopings of 10¹⁷ to 10²¹ per cm³ that give the coefficient the carriers' own sign, and leave the Fermi level within 0.5 eV of the gap.", "Doping only moves the Fermi level in the static crystal's bands, which is crude at 10²¹ per cm³. Phonon drag and polarons are left out, and whether the crystal can be so doped or so heated isn't calculated.", "The remaining notes are on the crystal's structure and ground state.", "Without spin–orbit coupling, a narrow gap in r²SCAN+rVV10 of a compound of Sb, Te, Hg or Tl can be too wide as well as too narrow."], "caution": "Some of these results are doubtful; see the notes after them.", "values": {"net_doping_per_cm3": [1e+18, 1e+19, 1e+20, 1e+21], "seebeck_coefficient_microvolt_per_K": {"300 K": [573, 375, 180, 5], "600 K": [626, 427, 228, 14], "900 K": [616, 448, 248, 28]}, "seebeck_coefficient_with_scattering_by_density_of_states_microvolt_per_K": {"300 K": [557, 360, 171, 9], "600 K": [634, 436, 240, 18], "900 K": [615, 459, 260, 27]}, "seebeck_coefficient_by_axis_microvolt_per_K": {"best conducting": {"300 K": [574, 376, 181, 5], "600 K": [626, 428, 229, 14], "900 K": [627, 448, 248, 27]}, "second": {"300 K": [491, 292, 94, 30], "600 K": [543, 344, 143, null], "900 K": [-158, 377, 197, 217]}, "third": {"300 K": [485, 287, 93, -2], "600 K": [551, 354, 157, 134], "900 K": [-486, 381, 231, 224]}}, "conductivity_over_relaxation_time_1e18_per_ohm_m_s": {"300 K": [0.046, 0.46, 4.4, 30], "600 K": [0.041, 0.41, 4.0, 28], "900 K": [0.039, 0.37, 3.6, 25]}, "conductivity_over_relaxation_time_by_axis_1e18_per_ohm_m_s": {"best conducting": {"300 K": [0.14, 1.4, 13, 90], "600 K": [0.12, 1.2, 12, 83], "900 K": [0.12, 1.1, 11, 74]}, "second": {"300 K": [0.0016, 0.015, 0.1, 0.089], "600 K": [0.00072, 0.007, 0.056, 0.11], "900 K": [0.00091, 0.0046, 0.039, 0.19]}, "third": {"300 K": [0.0005, 0.0048, 0.031, 0.039], "600 K": [0.00023, 0.0022, 0.018, 0.06], "900 K": [0.00056, 0.0016, 0.014, 0.11]}}, "undoped_seebeck_coefficient_microvolt_per_K": {"600 K": 351, "900 K": 312}, "undoped_seebeck_coefficient_with_scattering_by_density_of_states_microvolt_per_K": {"600 K": -244, "900 K": 202}, "undoped_seebeck_coefficient_by_axis_microvolt_per_K": {"best conducting": {"600 K": 636, "900 K": 469}, "second": {"600 K": -1068, "900 K": -777}, "third": {"600 K": -1064, "900 K": -786}}, "undoped_conductivity_over_relaxation_time_1e18_per_ohm_m_s": {"600 K": 0.00016, "900 K": 0.011}, "undoped_conductivity_over_relaxation_time_by_axis_1e18_per_ohm_m_s": {"best conducting": {"600 K": 0.00041, "900 K": 0.029}, "second": {"600 K": 4.5e-05, "900 K": 0.0023}, "third": {"600 K": 3.7e-05, "900 K": 0.0019}}, "undoped_carriers_of_each_sign_per_cm3": {"600 K": 2600000000000000.0, "900 K": 2.1e+17}, "fermi_level_below_the_valence_band_top_eV": {"300 K": [-0.11, -0.05, 0.02, 0.25], "600 K": [-0.27, -0.15, -0.02, 0.25], "900 K": [-0.44, -0.27, -0.08, 0.24]}, "conductivity_mass_in_electron_masses": {"300 K": [0.61, 0.62, 0.64, 0.94], "600 K": [0.69, 0.69, 0.71, 1.0], "900 K": [0.76, 0.76, 0.78, 1.1]}, "seebeck_mass_in_electron_masses": {"300 K": [1.8, 1.8, 1.7, null], "600 K": [1.4, 1.4, 1.3, 0.24], "900 K": [1.1, 1.1, 1.0, 0.31]}, "highest_power_factor_over_relaxation_time_1e10_W_per_m_K2_s": {"300 K": 14, "600 K": 22, "900 K": 24}, "doping_at_that_power_factor_per_cm3": {"300 K": 1e+20, "600 K": 2e+20, "900 K": 2e+20}, "seebeck_coefficient_at_that_power_factor_microvolt_per_K": {"300 K": 168, "600 K": 184, "900 K": 193}, "gap_of_these_bands_eV": 1.12}, "structure": {"cell": {"a": 12.219, "b": 4.603, "c": 12.625, "beta": 106.86}, "sites": [["Sr", "2e", 0.0344, 0.25, 0.399], ["Sr", "2e", 0.099, 0.25, 0.941], ["Sr", "2e", 0.3787, 0.25, 0.5472], ["Sr", "2e", 0.5776, 0.25, 0.9104], ["Sr", "2e", 0.7015, 0.25, 0.2364], ["Sr", "2e", 0.7786, 0.25, 0.7253], ["Sb", "2e", 0.4396, 0.25, 0.3001], ["P", "2e", 0.0498, 0.25, 0.1693], ["P", "2e", 0.335, 0.25, 0.9165], ["P", "2e", 0.817, 0.25, 0.4886]], "relaxed_in": "r²SCAN+rVV10", "starting_structure": "a guess, made by putting other elements into another crystal's structure, and relaxing or resizing it with learned potentials"}, "ground_state": {"method": "r²SCAN+rVV10", "program": "dft", "energy_above_hull_meV_per_atom": 2, "magnetic_order": "none"}, "notes_on_the_results": {"notes": ["The undoped crystal's own electrons and holes change the coefficient by 10 μV/K or more up to 10¹⁸ per cm³ at 900 K, and the second set's often at heavier doping and lower temperature too. Those values hang on the gap, and on giving electrons and holes the same relaxation time. r²SCAN usually makes a gap too narrow. HSE06 gives these bands a gap of 1.28 eV.", "The bands have a gap of 1.12 eV, against a gap of 1.14 eV without spin–orbit coupling.", "The sums count the calculated bands' states within 1.2 eV of the band edges, with BoltzTraP2's limit on the Fermi function's argument (fd._FD_XMAX) set to 60. For the second set, our script finds the mean squared velocity at each energy in bins of 0.005 meV, on up to eight randomly shifted k-meshes.", "BoltzTraP2 interpolated the bands from 512 k-points that symmetry leaves distinct, and misses further points near the edges by about 1 meV. The crystal's lattice planes lie up to 12.1 Å apart, so each k-point near a band edge was put on a line of 16 across the zone, at right angles to those planes. As a check, the sums were repeated with lines of half as many, and with a Fourier series that is smoother from one line to the next, each time with other random shifts. That changes the given tables of Seebeck coefficients and conductivities by 4% or less, with a coefficient's size taken as at least 86 μV/K and at most 500. Any that it changes by over 5%, or doesn't give, is null, as is an axis's coefficient wherever its conductivity is. So is any mass or power factor that rests on one, or itself changes by over 10%, or whose best doping isn't settled. A Seebeck mass is also null where the coefficient is under 10 μV/K in size.", "The undoped values hang on the gap, and the coefficient above all on the assumption that electrons and holes have the same relaxation time. At 600 K the two sets disagree even in its sign, so the bands alone don't settle it. At 600 K they hold only for a perfect crystal, since a real one's defects can outnumber so few carriers. At 300 K so few carriers cross the gap that they aren't given.", "The values without an axis are for grains of all orientations side by side. In so low a symmetry the axes are the conductivity's principal ones, which are found anew at each doping and temperature. It can conduct under 5% as well along the second and along the third as it does at best, so the coefficient there is of little use, and a few carriers of the other sign can set it."]}, "run_times": {"this_property": ["r²SCAN single point (20 atoms, 16 k-points): 22 s on 4 vCPUs (AMD EPYC).", "r²SCAN single point (20 atoms, 60 k-points): 16 s on 16 vCPUs (AMD EPYC).", "r²SCAN single point with band energies (20 atoms, 16 k-points, bands at 55 k-points): 30 s on 16 vCPUs (AMD EPYC).", "r²SCAN single point with band energies (20 atoms, 16 k-points, bands at 5 k-points): 26 s on 4 vCPUs (AMD EPYC).", "r²SCAN+SOC single point with band energies, 3 runs (20 atoms, 16 k-points): from 55 s (bands at 21 k-points) to 1.9 min (bands at 84 k-points) on 16 vCPUs (Intel Xeon), summing to 4.8 min.", "r²SCAN+SOC single point with band energies, 2 runs (20 atoms, 16 k-points, bands at 181 k-points): 5.9 to 8.6 min each on 16 vCPUs (Intel Xeon).", "BoltzTraP2, band interpolation and Boltzmann transport, 3 runs (20 atoms, 24 bands): from 18 s (262 irreducible k-points) to 21 s (512 irreducible k-points) on 4 vCPUs (AMD EPYC), summing to 58 s.", "Together these used 5.4 vCPU-hours."]}}